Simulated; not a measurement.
{"material": "amorphous Zr₅₄Ni₄₆", "family": "amorphous metals", "design": {"base": "Zr", "second": "Ni", "second_percent": 46, "third": null, "third_percent": 0, "fourth": null, "fourth_percent": 0}, "nominal_atomic_percent": {"Ni": 46.0, "Zr": 54.0}, "method": "One cell of this glass, which learned potentials quenched from the melt and DFT then relaxed. One cell's values scatter about the glass's. So fast a quench leaves more disorder than a real glass has, and the composition may really crystallise or unmix. VASP then calculated the cells in r²SCAN at one k-point, without spin. A cell counts as relaxed if no force is over 0.15 eV/Å. For the moduli, our DFT code relaxed the atoms of this cell further, to a tolerance of 0.01 eV/Å, in r²SCAN at one k-point, at VASP's volume and with spin treated as in VASP. No atom moved by more than 0.02 Å. Our DFT code then relaxed the atoms again under each of six strains, at ±1%. A cell gives no moduli if an atom then moves by over 0.15 Å. One k-point is coarse for a metal, so a finer mesh could move the moduli either way. The moduli are Voigt's averages, an upper bound. Neighbours are counted within the mean of their solid-angle shells, and their means are over the atoms. The mean bond length averages each kind of bond's median. The formation energy is from the elements' crystals and molecules, whose runs had their own cutoff and k-meshes, with no correction.", "check_against_measurements": {"summary": "Against measurements on amorphous metals, this method's mean error, and its root-mean-square error in a change, were: density 3% high and 9% (31 cases); Young's modulus 9% low and 17% (58 cases, and 2 with no value). Over amorphous materials of all sorts, they were 1% high and 2% for 50 bond lengths, and 1% high and 13% for 53 coordination numbers. No formation energy or thermal conductivity was compared. Magnetisations were compared almost only for alloys rich in Fe, Co and Ni. The spins start parallel, so a dilute alloy can keep a moment here and really be no ferromagnet, as Co₄₅Y₅₅ did, with 0.12 T. Moduli for which DFT relaxed the atoms under strain, as here, weren't compared with measurements. In those that were, a learned potential proposed how the atoms shift, which relaxes them less fully, and so gives stiffer values. So this record's method is probably further below measured moduli, on average, than that comparison shows.", "properties": {"density": {"bar": "missed, with an error in a change of 9%, against a bar of 5.5% and 80% for predicting no change", "least_change_taken_as_resolved": "10%"}, "Young's modulus": {"bar": "unchecked", "least_change_taken_as_resolved": "22%"}}}, "atoms_in_the_cell": {"Ni": 46, "Zr": 54}, "density_g_per_cm3": 7.45, "youngs_modulus_gpa": 73.996, "mean_coordination": 12.14, "mean_bond_length_angstrom": 2.895, "formation_energy_ev_per_atom": -0.287, "bulk_modulus_gpa": 127.979, "shear_modulus_gpa": 26.359, "failures": [], "structure_from_the_learned_potential": {"cubic_cell_side_angstrom": 11.964, "positions_angstrom": {"Ni": [[11.233, 5.332, 1.716], [11.407, 3.584, 7.007], [11.706, 8.925, 11.523], [11.897, 3.55, 9.542], [6.978, 3.411, 2.153], [6.817, 8.585, 4.183], [7.34, 7.032, 0.935], [5.377, 10.822, 0.727], [0.462, 2.61, 4.835], [4.111, 0.675, 2.391], [3.884, 5.126, 4.716], [1.815, 4.419, 5.79], [9.321, 4.574, 10.231], [3.83, 2.765, 5.646], [3.797, 7.113, 11.794], [11.433, 1.216, 8.635], [3.628, 2.074, 9.306], [10.972, 7.992, 9.295], [7.718, 1.694, 6.553], [3.066, 6.952, 7.11], [1.753, 5.841, 0.441], [6.788, 8.873, 6.606], [9.31, 9.291, 4.25], [5.233, 8.201, 1.914], [8.114, 1.955, 3.92], [8.967, 4.016, 6.263], [8.83, 0.487, 9.72], [5.284, 3.893, 10.017], [2.918, 11.832, 0.495], [9.518, 11.888, 7.488], [10.835, 7.521, 5.404], [10.309, 9.362, 1.747], [0.584, 3.609, 0.352], [1.975, 10.483, 8.463], [1.682, 10.407, 10.83], [2.087, 11.021, 2.83], [8.674, 4.488, 3.709], [2.64, 8.626, 3.27], [7.319, 5.88, 10.691], [5.151, 10.447, 5.888], [0.028, 0.441, 3.687], [5.696, 6.489, 7.109], [8.918, 9.706, 9.658], [6.537, 0.188, 10.853], [8.853, 1.941, 1.368], [3.064, 3.813, 0.96]], "Zr": [[6.573, 3.889, 5.302], [1.085, 5.548, 8.004], [4.671, 7.597, 5.078], [1.529, 6.915, 4.849], [3.502, 6.343, 2.352], [0.273, 11.654, 6.666], [4.558, 1.853, 11.845], [4.379, 8.951, 8.02], [5.621, 1.022, 5.145], [8.109, 6.729, 5.727], [6.998, 10.925, 8.362], [7.777, 11.07, 5.204], [7.549, 2.599, 11.134], [4.802, 10.405, 3.331], [10.114, 5.95, 7.973], [10.119, 1.639, 5.552], [3.1, 9.36, 0.825], [6.111, 8.782, 11.246], [0.154, 11.086, 0.922], [9.427, 2.654, 8.482], [4.063, 4.401, 7.466], [7.614, 9.452, 2.048], [7.594, 7.702, 8.755], [0.492, 7.644, 1.626], [1.767, 7.87, 10.227], [1.416, 4.356, 3.01], [8.858, 4.785, 0.886], [2.453, 0.966, 4.558], [6.046, 1.831, 8.499], [7.215, 4.685, 8.297], [10.743, 2.778, 2.669], [11.518, 5.639, 10.999], [10.98, 5.014, 4.96], [9.708, 11.743, 2.888], [4.215, 11.169, 10.239], [1.548, 1.103, 10.411], [10.675, 2.005, 11.416], [2.621, 9.944, 5.491], [6.591, 6.066, 3.073], [5.519, 5.021, 0.359], [11.895, 9.703, 4.103], [9.697, 9.328, 6.983], [0.683, 8.564, 7.353], [1.596, 2.446, 7.532], [4.52, 3.219, 2.98], [11.283, 10.759, 9.611], [9.676, 7.116, 2.94], [1.624, 1.663, 1.671], [6.718, 0.726, 2.059], [9.354, 7.847, 11.56], [4.749, 6.445, 9.57], [3.636, 0.119, 7.403], [8.78, 11.213, 11.838], [2.541, 4.271, 10.437]]}}, "structure_relaxed_by_dft": {"cubic_cell_side_angstrom": 11.934, "positions_angstrom": {"Ni": [[10.92, 5.321, 1.986], [11.408, 3.779, 6.909], [0.195, 8.499, 11.543], [11.82, 3.58, 9.55], [6.917, 3.425, 2.168], [7.109, 8.517, 4.132], [7.084, 7.089, 0.702], [5.272, 10.825, 0.84], [0.609, 2.597, 4.825], [4.035, 0.668, 2.451], [3.838, 5.194, 4.752], [1.739, 4.552, 5.909], [9.298, 4.867, 10.097], [3.245, 2.79, 5.312], [4.672, 7.106, 11.925], [11.336, 1.028, 8.76], [3.571, 2.092, 9.23], [10.84, 7.813, 9.411], [7.669, 1.902, 6.469], [3.131, 6.835, 7.051], [2.216, 6.332, 11.827], [6.767, 8.858, 6.53], [9.406, 9.584, 4.295], [5.232, 8.349, 2.121], [8.188, 2.017, 3.897], [9.007, 4.02, 6.093], [8.871, 0.51, 9.702], [5.28, 3.778, 9.885], [2.91, 11.749, 0.506], [9.35, 11.907, 7.452], [10.828, 7.679, 5.265], [10.351, 9.363, 1.748], [0.449, 3.735, 0.577], [1.84, 10.421, 8.469], [1.646, 10.36, 10.911], [2.077, 10.963, 2.698], [8.74, 4.611, 3.513], [2.76, 8.715, 3.345], [7.048, 5.676, 10.665], [5.071, 10.644, 6.088], [0.03, 0.543, 3.532], [5.645, 6.258, 6.952], [8.83, 9.598, 9.727], [6.481, 0.165, 10.877], [8.784, 2.064, 1.358], [2.911, 3.984, 1.039]], "Zr": [[6.588, 3.984, 5.03], [1.277, 5.505, 8.194], [4.811, 7.589, 4.941], [1.623, 6.938, 4.836], [3.464, 6.339, 2.27], [11.908, 11.396, 6.637], [4.576, 1.728, 11.753], [4.693, 8.717, 8.012], [5.425, 1.244, 5.274], [8.024, 6.612, 5.712], [7.007, 10.797, 8.412], [7.688, 11.226, 5.232], [7.617, 2.599, 11.013], [4.782, 10.458, 3.546], [10.152, 5.881, 7.851], [10.154, 1.673, 5.544], [3.07, 9.131, 0.796], [6.217, 9.021, 11.11], [0.112, 10.996, 0.901], [9.511, 2.696, 8.449], [4.094, 4.009, 7.295], [7.557, 9.567, 2.008], [7.659, 7.427, 8.833], [0.493, 7.366, 1.846], [2.089, 8.096, 9.85], [1.454, 4.365, 3.161], [8.798, 4.862, 0.76], [2.316, 0.569, 4.666], [6.166, 1.658, 8.587], [7.194, 4.52, 8.141], [10.707, 2.824, 2.673], [11.621, 5.747, 11.08], [10.977, 5.186, 4.819], [9.663, 11.809, 2.824], [4.14, 11.004, 10.157], [1.534, 0.935, 10.382], [10.69, 2.028, 11.449], [2.636, 9.697, 5.933], [6.529, 6.094, 2.86], [5.379, 4.687, 0.329], [0.112, 9.775, 3.936], [9.45, 9.237, 6.978], [0.338, 8.361, 7.329], [1.335, 2.313, 7.479], [4.442, 3.215, 2.951], [11.221, 10.479, 9.622], [9.48, 7.291, 2.962], [1.668, 1.672, 1.672], [6.658, 0.774, 2.13], [9.386, 7.935, 11.666], [4.582, 6.192, 9.522], [3.572, 0.248, 7.534], [8.693, 11.309, 11.818], [2.476, 4.02, 10.504]]}}, "run_times": ["tight r²SCAN relaxation in our DFT code, 6 runs (100 atoms): 32 to 87 s each on 16 vCPUs (AMD EPYC, Intel Xeon).", "r²SCAN relaxations in our DFT code at a strain of each sign, 26 runs (100 atoms): 72 to 450 s each on 16 vCPUs (AMD EPYC, Intel Xeon)."]}